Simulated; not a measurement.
{"formula": "Sr5MnN5", "space_group": "C2/m", "property": "relaxed structure and formation energy", "method": {"name": "r²SCAN", "program": "dft", "known_error": "On compounds other than oxides and halides in our tests, it missed measured formation enthalpies by 0.06 eV per atom and volumes by 1.6% on average. Its competing phases and elements may have used one too. Put on one zero, their energies agreed within 0.13 meV per atom in nine of ten, but about one magnetic run in fifty ended in another state."}, "notes": ["A learned potential took the relaxation's first steps, and DFT finished it. No distortion of lower symmetry was looked for, except any that an order of spins or orbitals brings, so the crystal may be unstable against one.", "The hull is built from a list of measured and predicted phases of these elements, in the same method. Most of those were relaxed by a learned potential and then loosely by DFT, which in a few left the potential's cell as it was.", "In our tests the cohesive energies of 22 transition metals missed by 0.4 eV per atom on average, and a compound carries its elements' errors in proportion.", "A label such as Sr1 counts that element's sites, in the structure's order.", "The formation energy is relative to fcc Sr (ferromagnetic in r²SCAN, unlike the real metal; the moments lower that metal by about 8 meV per Sr atom), antiferromagnetic δ-Mn (lower in r²SCAN than its usual form) and N₂ molecules.", "Our list of phases has no other structure of this formula, so none was compared.", "Its gap is called direct or indirect in the zone of the magnetic cell, which is twice as large as the crystal's primitive cell and folds its bands.", "r²SCAN can choose the wrong magnetic order, or give one to a crystal that really has none."], "caution": "Some of these results are doubtful; see the notes after them.", "values": {"formation_energy_eV_per_atom": -0.843, "energy_above_hull_meV_per_atom": 0, "cohesive_energy_eV_per_atom": 4.13, "band_gap_eV": 0.07, "gap_is_direct": false, "least_direct_gap_eV": 0.1, "density_g_per_cm3": 4.02, "volume_Å3_per_atom": 21.13, "magnetic_order": "antiferromagnetic", "kind_of_order_is_decided_in_this_method": true, "net_moment_μB_per_formula_unit": 0.0, "dimensions_of_bonding": 3, "is_polar": false, "nearest_neighbours_Å": {"Mn–N": 1.73, "Sr–N": 2.52}, "neighbours": {"Sr1 and Sr4": "5 N at 2.52 to 2.78 Å", "Sr2": "7 N at 2.57 to 2.92 Å", "Sr3": "4 N (1 at 2.52, 1 at 2.53 and 2 at 2.62 Å) [SrN₄, with angles of 86, 91, 93 and 134°]", "Mn": "4 N at 1.73 Å [MnN₄ tetrahedron, angles 105 to 111°]", "N1": "6 Sr at 2.52 to 2.69 Å", "N2 and N3": "1 Mn at 1.73 Å and 5 Sr at 2.57 to 2.92 Å"}, "shortest_distances_of_other_pairs_Å": {"Sr–Mn": 3.18, "Sr–Sr": 3.32}, "lowest_mixture_of_other_formulas": [{"formula": "Sr2MnN3", "space_group": "P-1", "share_of_atoms": 0.545, "formation_energy_eV_per_atom": -0.923, "structure_is_by_analogy": true}, {"formula": "Sr2N", "space_group": "R-3m", "share_of_atoms": 0.273, "formation_energy_eV_per_atom": -0.683, "structure_is_from": "the Materials Project"}, {"formula": "SrN", "space_group": "C2/m", "share_of_atoms": 0.182, "formation_energy_eV_per_atom": -0.679, "structure_is_from": "the Materials Project"}], "energy_above_that_mixture_meV_per_atom": -29}, "structure": {"cell": {"a": 9.985, "b": 11.165, "c": 8.908, "beta": 110.56}, "sites": [["Sr", "4i", 0.0741, 0, 0.1986], ["Sr", "4i", 0.3354, 0, 0.0101], ["Sr", "4i", 0.3892, 0, 0.6135], ["Sr", "8j", 0.1733, 0.2685, 0.7584], ["Mn", "4g", 0, 0.2432, 0], ["N", "4i", 0.3432, 0, 0.3152], ["N", "8j", 0.0659, 0.3322, 0.169], ["N", "8j", 0.1326, 0.1487, 0.9868]], "relaxed_in": "r²SCAN", "before_relaxation": {"source": "a guess, made by putting other elements into another crystal's structure, and relaxing or resizing it with learned potentials", "space_group": "C2/m", "cell": {"a": 10.056, "b": 11.199, "c": 9.017, "beta": 110.62}, "sites": [["Sr", "4i", 0.0754, 0, 0.1961], ["Sr", "4i", 0.3364, 0, 0.0098], ["Sr", "4i", 0.3916, 0, 0.6148], ["Sr", "8j", 0.1736, 0.2683, 0.7607], ["Mn", "4g", 0, 0.2429, 0], ["N", "4i", 0.3419, 0, 0.3155], ["N", "8j", 0.0646, 0.3337, 0.1674], ["N", "8j", 0.1325, 0.1488, 0.9861]]}}, "notes_on_the_results": {"notes": ["Through its 4 to 7 N, each Sr shares faces with 1 to 5 Sr, edges with 3 to 4 Sr and 0 to 2 Mn, and corners with 5 to 10 Sr and 0 to 2 Mn. Through its 4 N, Mn shares edges with 8 Sr, and corners with 4 Sr.", "The relaxed crystal is itself among the listed phases, one built by analogy with a form of Ba₅CrN₅.", "Calculated moments can open a gap as narrow as this crystal's in one that is really a metal, as r²SCAN's do in TaSe₂, though a real gap may also be wider."]}, "run_times": {"relaxation_and_ground_state": ["The learned potential PET-OMat, first guess at the structure, which DFT may not use (22 atoms): 12 s on 4 vCPUs (Intel Xeon).", "r²SCAN single point, 27 runs: from 10 s (22 atoms, 96 k-points, light settings) to 2.1 min (88 atoms, 24 k-points, spin-polarised, light settings) on 16 vCPUs (AMD EPYC), summing to 18 min.", "r²SCAN relaxation (22 atoms, 100 k-points, spin-polarised, 5 steps): 39 s on 16 vCPUs (AMD EPYC).", "r²SCAN single point with band energies, 3 runs (44 atoms, 100 k-points, spin-polarised): from 1.8 min (bands at 40 k-points) to 3.4 min (bands at 106 k-points) on 16 vCPUs (AMD EPYC), summing to 7.2 min.", "Together these used 6.8 vCPU-hours."]}}